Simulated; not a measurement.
{"material": "amorphous B₀.₅Si₀.₅O₀.₇N₀.₇ on 4H-SiC", "family": "amorphous insulators on GaN and silicon carbide", "design": {"channel": "4H-SiC", "host": "B", "guest": "Si", "share": 0.5, "nitrogen": 0.5}, "what": "one periodic stack of amorphous B₀.₅Si₀.₅O₀.₇N₀.₇ and 4H-SiC(0001), with two interfaces", "formula": "B27C120H24N43O42Si147", "method": "Quenched from the melt with the learned potential PET-MAD, and partly relaxed in r²SCAN with the channel's inner planes held. The barriers use this stack's line-up, HSE06 edges for the channel, and dielectric-dependent PBE0 edges for the vibrating glass. The channel is two mirrored halves, whose backs are capped with hydrogen and face each other across a gap.", "check_against_measurements": {"summary": "Barriers for holes were compared with 18 photoemission values from three groups, mostly of simple oxides on GaN. A change of insulator within one group's values was 0.63 eV off, against 1.03 eV for predicting no change, but among the metal oxides alone it was hardly better than predicting no change. Barriers for electrons failed the same check (1.6 eV off, no better than no change), and oxynitrides, the interface's own dipole and the other properties are unchecked.", "properties": {"barrier for holes": {"bar": "missed, with an error in a change of 0.63 eV, where 0.5 was allowed and predicting no change gives 1.03", "least_change_taken_as_resolved": "0.65 eV"}}, "failed": {"barrier for electrons": "an error in a change of 1.63 eV, against a bar of 0.50 and 1.60 for predicting no change"}}, "known_limit": "Against 12 measured cases on GaN and SiC, ten of this method's conduction edges were within about 0.8 eV, as often high as low. MgO's was about 3 eV too low, and that of an oxide of Al and Ti 1.5 eV too high. So a change in the barrier for electrons between insulators was no better than predicting none.", "caveats": ["By our own rule, a cell is partly crystallised if its cations' strongest Bragg peak is over half a perfect crystal's. Glassy ones have 0.15 to 0.4 of it, and some lie between.", "The hybrid's gaps of these glasses can miss those of real films by about 2 eV either way. Silica's is 9.9 eV against a measured 8.9 (Afanas'ev and Stesmans, 2000), and MgO's barriers on GaN are 2.3 eV for holes and 0.1 for electrons, against a measured 1.2 and 2.8 (Supardan and colleagues, 2019)."], "against_photoemission": "This very pair wasn't compared. In the check's SiO₂ on 4H-SiC, the insulator's conduction edge over the channel's valence edge is 0.13 eV above one group's measured value, and the barrier for holes is 0.88 eV above one group's measured value. Nitrogen moves the valence edge, and this design may miss by another amount.", "quench_ps": 14.1, "partly_crystallised": false, "strongest_bragg_peak_of_the_cations": 0.153, "barriers_ev": {"electrons": 3.142, "holes": 0.434}, "r2scan_gap_at_one_k_point_ev": 0.442, "largest_force_left_ev_angstrom": 0.026, "structure_from_learned_potential": {"lattice_angstrom": [[9.228, 5.328, 0.0], [-9.228, 5.328, 0.0], [0.0, 0.0, 45.131]], "sites_fractional": [["Si", 0.0081, 0.5021, 0.6091], ["Si", 0.1611, 0.8264, 0.6073], ["Si", 0.0081, 0.001, 0.6075], ["Si", 0.151, 0.3184, 0.6081], ["Si", 0.3347, 0.6674, 0.6043], ["Si", 0.3301, 0.1607, 0.6079], ["Si", 0.4967, 0.4966, 0.5995], ["Si", 0.6743, 0.8337, 0.6088], ["Si", 0.4967, 0.9884, 0.6095], ["Si", 0.6716, 0.3355, 0.6078], ["Si", 0.8339, 0.6599, 0.6061], ["Si", 0.8302, 0.1765, 0.6082], ["C", 0.1675, 0.666, 0.5924], ["C", 0.332, 0.9939, 0.5951], ["C", 0.17, 0.1667, 0.5922], ["C", 0.3266, 0.4931, 0.5947], ["C", 0.5063, 0.8317, 0.5933], ["C", 0.5002, 0.3303, 0.5946], ["C", 0.6667, 0.6645, 0.5935], ["C", 0.8371, 0.0051, 0.5962], ["C", 0.6578, 0.1613, 0.5943], ["C", 0.8384, 0.4977, 0.5931], ["C", 0.9969, 0.8292, 0.5934], ["C", 0.9975, 0.3349, 0.5927], ["Si", 0.1659, 0.6665, 0.551], ["Si", 0.333, 0.9985, 0.5521], ["Si", 0.1668, 0.1666, 0.5512], ["Si", 0.3311, 0.4981, 0.5509], ["Si", 0.5019, 0.8345, 0.5513], ["Si", 0.5, 0.3321, 0.551], ["Si", 0.6671, 0.6671, 0.5507], ["Si", 0.8341, 0.0018, 0.5525], ["Si", 0.6646, 0.1653, 0.5519], ["Si", 0.8353, 0.4993, 0.5514], ["Si", 0.9998, 0.8326, 0.5514], ["Si", 0.999, 0.3335, 0.5514], ["C", 0.1667, 0.5, 0.5376], ["C", 0.3333, 0.8333, 0.5376], ["C", 0.1667, 1.0, 0.5376], ["C", 0.3333, 0.3333, 0.5376], ["C", 0.5, 0.6667, 0.5376], ["C", 0.5, 0.1667, 0.5376], ["C", 0.6667, 0.5, 0.5376], ["C", 0.8333, 0.8333, 0.5376], ["C", 0.6667, 1.0, 0.5376], ["C", 0.8333, 0.3333, 0.5376], ["C", 0.0, 0.6667, 0.5376], ["C", 0.0, 0.1667, 0.5376], ["Si", 0.1667, 0.5, 0.4956], ["Si", 0.3333, 0.8333, 0.4956], ["Si", 0.1667, 1.0, 0.4956], ["Si", 0.3333, 0.3333, 0.4956], ["Si", 0.5, 0.6667, 0.4956], ["Si", 0.5, 0.1667, 0.4956], ["Si", 0.6667, 0.5, 0.4956], ["Si", 0.8333, 0.8333, 0.4956], ["Si", 0.6667, 1.0, 0.4956], ["Si", 0.8333, 0.3333, 0.4956], ["Si", 0.0, 0.6667, 0.4956], ["Si", 0.0, 0.1667, 0.4956], ["C", 0.1667, 0.6667, 0.4817], ["C", 0.3333, 0.0, 0.4817], ["C", 0.1667, 0.1667, 0.4817], ["C", 0.3333, 0.5, 0.4817], ["C", 0.5, 0.8333, 0.4817], ["C", 0.5, 0.3333, 0.4817], ["C", 0.6667, 0.6667, 0.4817], ["C", 0.8333, 0.0, 0.4817], ["C", 0.6667, 0.1667, 0.4817], ["C", 0.8333, 0.5, 0.4817], ["C", 0.0, 0.8333, 0.4817], ["C", 0.0, 0.3333, 0.4817], ["Si", 0.1667, 0.6667, 0.4398], ["Si", 0.3333, 0.0, 0.4398], ["Si", 0.1667, 0.1667, 0.4398], ["Si", 0.3333, 0.5, 0.4398], ["Si", 0.5, 0.8333, 0.4398], ["Si", 0.5, 0.3333, 0.4398], ["Si", 0.6667, 0.6667, 0.4398], ["Si", 0.8333, 0.0, 0.4398], ["Si", 0.6667, 0.1667, 0.4398], ["Si", 0.8333, 0.5, 0.4398], ["Si", 0.0, 0.8333, 0.4398], ["Si", 0.0, 0.3333, 0.4398], ["C", 1.0, 0.5, 0.426], ["C", 0.1667, 0.8333, 0.426], ["C", 0.0, 0.0, 0.426], ["C", 0.1667, 0.3333, 0.426], ["C", 0.3333, 0.6667, 0.426], ["C", 0.3333, 0.1667, 0.426], ["C", 0.5, 0.5, 0.426], ["C", 0.6667, 0.8333, 0.426], ["C", 0.5, 1.0, 0.426], ["C", 0.6667, 0.3333, 0.426], ["C", 0.8333, 0.6667, 0.426], ["C", 0.8333, 0.1667, 0.426], ["Si", 1.0, 0.5, 0.3841], ["Si", 0.1667, 0.8333, 0.3841], ["Si", 0.0, 0.0, 0.3841], ["Si", 0.1667, 0.3333, 0.3841], ["Si", 0.3333, 0.6667, 0.3841], ["Si", 0.3333, 0.1667, 0.3841], ["Si", 0.5, 0.5, 0.3841], ["Si", 0.6667, 0.8333, 0.3841], ["Si", 0.5, 1.0, 0.3841], ["Si", 0.6667, 0.3333, 0.3841], ["Si", 0.8333, 0.6667, 0.3841], ["Si", 0.8333, 0.1667, 0.3841], ["C", 0.1667, 0.6667, 0.3701], ["C", 0.3333, 0.0, 0.3701], ["C", 0.1667, 0.1667, 0.3701], ["C", 0.3333, 0.5, 0.3701], ["C", 0.5, 0.8333, 0.3701], ["C", 0.5, 0.3333, 0.3701], ["C", 0.6667, 0.6667, 0.3701], ["C", 0.8333, 0.0, 0.3701], ["C", 0.6667, 0.1667, 0.3701], ["C", 0.8333, 0.5, 0.3701], ["C", 0.0, 0.8333, 0.3701], ["C", 0.0, 0.3333, 0.3701], ["H", 0.1667, 0.6667, 0.3464], ["H", 0.3333, 0.0, 0.3464], ["H", 0.1667, 0.1667, 0.3464], ["H", 0.3333, 0.5, 0.3464], ["H", 0.5, 0.8333, 0.3464], ["H", 0.5, 0.3333, 0.3464], ["H", 0.6667, 0.6667, 0.3464], ["H", 0.8333, 0.0, 0.3464], ["H", 0.6667, 0.1667, 0.3464], ["H", 0.8333, 0.5, 0.3464], ["H", 0.0, 0.8333, 0.3464], ["H", 0.0, 0.3333, 0.3464], ["Si", 0.9979, 0.5042, 0.0004], ["Si", 0.1631, 0.8347, 0.0028], ["Si", 0.9989, 0.9996, 0.0], ["Si", 0.1612, 0.3371, 0.9983], ["Si", 0.3297, 0.6705, 0.0014], ["Si", 0.3251, 0.1759, 0.9968], ["Si", 0.5105, 0.5061, 0.9993], ["Si", 0.6618, 0.8344, 0.0015], ["Si", 0.503, 0.998, 0.9992], ["Si", 0.6569, 0.3288, 0.0011], ["Si", 0.8309, 0.671, 0.0012], ["Si", 0.8308, 0.1728, 0.0011], ["C", 0.1633, 0.6686, 0.0155], ["C", 0.3332, 0.0053, 0.0105], ["C", 0.1607, 0.1694, 0.0129], ["C", 0.3348, 0.5023, 0.0113], ["C", 0.496, 0.8331, 0.0151], ["C", 0.4934, 0.3333, 0.0143], ["C", 0.6671, 0.672, 0.0151], ["C", 0.8324, 0.0029, 0.0127], ["C", 0.6628, 0.1662, 0.0153], ["C", 0.8282, 0.4998, 0.0129], ["C", 0.9985, 0.835, 0.0153], ["C", 0.9987, 0.3384, 0.014], ["Si", 0.166, 0.6669, 0.0568], ["Si", 0.3342, 0.0021, 0.0549], ["Si", 0.1661, 0.1676, 0.0553], ["Si", 0.3339, 0.5, 0.0549], ["Si", 0.4993, 0.8334, 0.0564], ["Si", 0.4983, 0.3329, 0.0557], ["Si", 0.6664, 0.6671, 0.0564], ["Si", 0.8335, 0.0006, 0.0556], ["Si", 0.6657, 0.1664, 0.0563], ["Si", 0.8323, 0.4996, 0.0556], ["Si", 0.9996, 0.8334, 0.0567], ["Si", 0.9999, 0.3343, 0.0559], ["C", 0.1667, 0.5, 0.0696], ["C", 0.3333, 0.8333, 0.0696], ["C", 0.1667, 1.0, 0.0696], ["C", 0.3333, 0.3333, 0.0696], ["C", 0.5, 0.6667, 0.0696], ["C", 0.5, 0.1667, 0.0696], ["C", 0.6667, 0.5, 0.0696], ["C", 0.8333, 0.8333, 0.0696], ["C", 0.6667, 1.0, 0.0696], ["C", 0.8333, 0.3333, 0.0696], ["C", 0.0, 0.6667, 0.0696], ["C", 0.0, 0.1667, 0.0696], ["Si", 0.1667, 0.5, 0.1116], ["Si", 0.3333, 0.8333, 0.1116], ["Si", 0.1667, 1.0, 0.1116], ["Si", 0.3333, 0.3333, 0.1116], ["Si", 0.5, 0.6667, 0.1116], ["Si", 0.5, 0.1667, 0.1116], ["Si", 0.6667, 0.5, 0.1116], ["Si", 0.8333, 0.8333, 0.1116], ["Si", 0.6667, 1.0, 0.1116], ["Si", 0.8333, 0.3333, 0.1116], ["Si", 0.0, 0.6667, 0.1116], ["Si", 0.0, 0.1667, 0.1116], ["C", 0.1667, 0.6667, 0.1256], ["C", 0.3333, 0.0, 0.1256], ["C", 0.1667, 0.1667, 0.1256], ["C", 0.3333, 0.5, 0.1256], ["C", 0.5, 0.8333, 0.1256], ["C", 0.5, 0.3333, 0.1256], ["C", 0.6667, 0.6667, 0.1256], ["C", 0.8333, 0.0, 0.1256], ["C", 0.6667, 0.1667, 0.1256], ["C", 0.8333, 0.5, 0.1256], ["C", 0.0, 0.8333, 0.1256], ["C", 0.0, 0.3333, 0.1256], ["Si", 0.1667, 0.6667, 0.1674], ["Si", 0.3333, 0.0, 0.1674], ["Si", 0.1667, 0.1667, 0.1674], ["Si", 0.3333, 0.5, 0.1674], ["Si", 0.5, 0.8333, 0.1674], ["Si", 0.5, 0.3333, 0.1674], ["Si", 0.6667, 0.6667, 0.1674], ["Si", 0.8333, 0.0, 0.1674], ["Si", 0.6667, 0.1667, 0.1674], ["Si", 0.8333, 0.5, 0.1674], ["Si", 0.0, 0.8333, 0.1674], ["Si", 0.0, 0.3333, 0.1674], ["C", 1.0, 0.5, 0.1812], ["C", 0.1667, 0.8333, 0.1812], ["C", 0.0, 0.0, 0.1812], ["C", 0.1667, 0.3333, 0.1812], ["C", 0.3333, 0.6667, 0.1812], ["C", 0.3333, 0.1667, 0.1812], ["C", 0.5, 0.5, 0.1812], ["C", 0.6667, 0.8333, 0.1812], ["C", 0.5, 1.0, 0.1812], ["C", 0.6667, 0.3333, 0.1812], ["C", 0.8333, 0.6667, 0.1812], ["C", 0.8333, 0.1667, 0.1812], ["Si", 1.0, 0.5, 0.2232], ["Si", 0.1667, 0.8333, 0.2232], ["Si", 0.0, 0.0, 0.2232], ["Si", 0.1667, 0.3333, 0.2232], ["Si", 0.3333, 0.6667, 0.2232], ["Si", 0.3333, 0.1667, 0.2232], ["Si", 0.5, 0.5, 0.2232], ["Si", 0.6667, 0.8333, 0.2232], ["Si", 0.5, 1.0, 0.2232], ["Si", 0.6667, 0.3333, 0.2232], ["Si", 0.8333, 0.6667, 0.2232], ["Si", 0.8333, 0.1667, 0.2232], ["C", 0.1667, 0.6667, 0.2371], ["C", 0.3333, 0.0, 0.2371], ["C", 0.1667, 0.1667, 0.2371], ["C", 0.3333, 0.5, 0.2371], ["C", 0.5, 0.8333, 0.2371], ["C", 0.5, 0.3333, 0.2371], ["C", 0.6667, 0.6667, 0.2371], ["C", 0.8333, 0.0, 0.2371], ["C", 0.6667, 0.1667, 0.2371], ["C", 0.8333, 0.5, 0.2371], ["C", 0.0, 0.8333, 0.2371], ["C", 0.0, 0.3333, 0.2371], ["H", 0.1667, 0.6667, 0.2608], ["H", 0.3333, 0.0, 0.2608], ["H", 0.1667, 0.1667, 0.2608], ["H", 0.3333, 0.5, 0.2608], ["H", 0.5, 0.8333, 0.2608], ["H", 0.5, 0.3333, 0.2608], ["H", 0.6667, 0.6667, 0.2608], ["H", 0.8333, 0.0, 0.2608], ["H", 0.6667, 0.1667, 0.2608], ["H", 0.8333, 0.5, 0.2608], ["H", 0.0, 0.8333, 0.2608], ["H", 0.0, 0.3333, 0.2608], ["Si", 0.6254, 0.6932, 0.6747], ["Si", 0.0775, 0.3968, 0.6672], ["O", 0.3121, 0.0036, 0.8974], ["O", 0.4608, 0.6647, 0.6839], ["N", 0.113, 0.5733, 0.8268], ["O", 0.0421, 0.5271, 0.7367], ["B", 0.1533, 0.5246, 0.7491], ["B", 0.8321, 0.8513, 0.8125], ["O", 0.8977, 0.2291, 0.7695], ["B", 0.242, 0.9231, 0.7704], ["N", 0.8912, 0.307, 0.8229], ["N", 0.4318, 0.3114, 0.9133], ["N", 0.2701, 0.7685, 0.6905], ["N", 0.556, 0.1675, 0.7328], ["O", 0.1417, 0.3426, 0.9627], ["O", 0.3251, 0.6688, 0.8745], ["O", 0.219, 0.5092, 0.6857], ["N", 0.3663, 0.4047, 0.7005], ["O", 0.0648, 0.0075, 0.87], ["N", 0.641, 0.0439, 0.801], ["N", 0.7355, 0.2392, 0.6912], ["O", 0.8177, 0.9127, 0.9038], ["O", 0.4908, 0.9702, 0.874], ["B", 0.7391, 0.2751, 0.6607], ["Si", 0.6663, 0.1669, 0.9505], ["O", 0.8146, 0.6318, 0.6421], ["B", 0.29, 0.2341, 0.9279], ["N", 0.1673, 0.4329, 0.7708], ["Si", 0.7515, 0.5564, 0.8857], ["Si", 0.106, 0.6814, 0.6688], ["O", 0.5876, 0.876, 0.9183], ["Si", 0.9282, 0.872, 0.8863], ["N", 0.3044, 0.6339, 0.7448], ["O", 0.2992, 0.2708, 0.8607], ["O", 0.8713, 0.5664, 0.79], ["O", 0.4976, 0.1961, 0.8682], ["N", 0.0978, 0.2841, 0.6442], ["B", 0.3169, 0.5484, 0.7693], ["N", 0.1578, 0.2189, 0.913], ["N", 0.5405, 0.9925, 0.9613], ["Si", 0.9937, 0.8313, 0.9481], ["B", 0.0031, 0.448, 0.8232], ["N", 0.7677, 0.4311, 0.7325], ["B", 0.9862, 0.107, 0.8251], ["O", 0.6258, 0.5197, 0.7694], ["N", 0.6284, 0.2953, 0.9633], ["O", 0.146, 0.8055, 0.6436], ["B", 0.7791, 0.9186, 0.6715], ["O", 0.8125, 0.2025, 0.8713], ["B", 0.4963, 0.411, 0.6909], ["N", 0.1533, 0.1517, 0.6836], ["O", 0.4881, 0.9514, 0.6471], ["B", 0.4892, 0.0151, 0.7363], ["N", 0.6872, 0.7219, 0.8143], ["Si", 0.1165, 0.3447, 0.9271], ["N", 0.3286, 0.2162, 0.9594], ["B", 0.2518, 0.6237, 0.9003], ["N", 0.8375, 0.6926, 0.963], ["Si", 0.404, 0.7968, 0.6658], ["N", 0.8756, 0.0673, 0.6721], ["B", 0.7067, 0.5038, 0.6547], ["N", 0.524, 0.9065, 0.7217], ["Si", 0.2101, 0.7512, 0.8253], ["N", 0.6069, 0.7916, 0.8689], ["Si", 0.6043, 0.6533, 0.781], ["Si", 0.9861, 0.7326, 0.7813], ["O", 0.3384, 0.6764, 0.64], ["O", 0.024, 0.5323, 0.9639], ["O", 0.9678, 0.7214, 0.7449], ["N", 0.8302, 0.4621, 0.8902], ["B", 0.2121, 0.1242, 0.7472], ["O", 0.2379, 0.5054, 0.9148], ["Si", 0.4615, 0.8156, 0.8615], ["B", 0.5216, 0.9399, 0.811], ["O", 0.8181, 0.1891, 0.9653], ["N", 0.0495, 0.0178, 0.6435], ["O", 0.6563, 0.7854, 0.7566], ["Si", 0.6757, 0.8896, 0.7281], ["Si", 0.1372, 0.1828, 0.8747], ["O", 0.7959, 0.0616, 0.728], ["B", 0.2355, 0.2382, 0.7097], ["N", 0.1925, 0.7074, 0.9132], ["O", 0.5314, 0.3087, 0.6982], ["Si", 0.4579, 0.3254, 0.8753], ["N", 0.0283, 0.2103, 0.8503], ["B", 0.6862, 0.2877, 0.7171], ["O", 0.9722, 0.6397, 0.6915], ["B", 0.6736, 0.8597, 0.8975], ["Si", 0.1647, 0.6736, 0.9498], ["Si", 0.7315, 0.4505, 0.7697], ["O", 0.3246, 0.1524, 0.6443], ["N", 0.1875, 0.0228, 0.7706], ["N", 0.3432, 0.922, 0.7488], ["Si", 0.8451, 0.1627, 0.6984], ["O", 0.7013, 0.5982, 0.9177], ["Si", 0.9334, 0.5795, 0.725], ["B", 0.19, 0.0993, 0.6584], ["N", 0.5638, 0.5093, 0.9628], ["B", 0.5877, 0.8944, 0.9483], ["N", 0.9475, 0.8618, 0.7945], ["O", 0.8079, 0.2231, 0.6419], ["O", 0.9661, 0.3265, 0.9163], ["B", 0.9101, 0.239, 0.8498], ["N", 0.6067, 0.5263, 0.6723], ["O", 0.6802, 0.1883, 0.9158], ["O", 0.1729, 0.8107, 0.8572], ["B", 0.3441, 0.5179, 0.6913], ["O", 0.1352, 0.81, 0.9638], ["N", 0.5884, 0.495, 0.8641], ["Si", 0.8242, 0.3106, 0.898], ["O", 0.8631, 0.9719, 0.8293], ["N", 0.4041, 0.8255, 0.8252], ["N", 0.027, 0.8332, 0.9116], ["B", 0.4539, 0.2035, 0.7198], ["B", 0.0318, 0.1287, 0.6623], ["N", 0.137, 0.2011, 0.7402], ["O", 0.3102, 0.691, 0.9654], ["O", 0.6887, 0.3, 0.7855], ["B", 0.0653, 0.006, 0.7881], ["Si", 0.5054, 0.3385, 0.948], ["N", 0.6884, 0.8198, 0.6469], ["O", 0.0152, 0.9787, 0.9639], ["Si", 0.3415, 0.7872, 0.7271], ["N", 0.8268, 0.7214, 0.8662], ["N", 0.3132, 0.1651, 0.724], ["N", 0.0596, 0.1342, 0.7972], ["Si", 0.7751, 0.2132, 0.7937], ["N", 0.1648, 0.7998, 0.7918], ["O", 0.4303, 0.5732, 0.7861], ["O", 0.9955, 0.3139, 0.6977], ["B", 0.4368, 0.06, 0.88], ["Si", 0.0629, 0.2478, 0.7686], ["O", 0.6429, 0.8266, 0.9652], ["N", 0.6867, 0.3624, 0.6462], ["Si", 0.176, 0.8383, 0.8931], ["B", 0.7016, 0.6054, 0.9475], ["N", 0.7304, 0.8262, 0.6985], ["Si", 0.6578, 0.6747, 0.8517], ["N", 0.0409, 0.5179, 0.6482]]}, "structure_after_r2scan": {"lattice_angstrom": [[9.228, 5.328, 0.0], [-9.228, 5.328, 0.0], [0.0, 0.0, 45.131]], "sites_fractional": [["Si", 0.0086, 0.5013, 0.609], ["Si", 0.1607, 0.826, 0.6074], ["Si", 0.0073, 0.0002, 0.6075], ["Si", 0.1511, 0.3179, 0.6084], ["Si", 0.3365, 0.6709, 0.6061], ["Si", 0.3295, 0.1608, 0.608], ["Si", 0.4974, 0.4973, 0.6009], ["Si", 0.673, 0.8335, 0.6087], ["Si", 0.4971, 0.9905, 0.6099], ["Si", 0.6725, 0.3355, 0.6076], ["Si", 0.8337, 0.6597, 0.606], ["Si", 0.8304, 0.1758, 0.6081], ["C", 0.1689, 0.6665, 0.5926], ["C", 0.3317, 0.9943, 0.5951], ["C", 0.1697, 0.1663, 0.592], ["C", 0.3275, 0.4952, 0.5955], ["C", 0.5061, 0.833, 0.5933], ["C", 0.5001, 0.3307, 0.5945], ["C", 0.6667, 0.6645, 0.5931], ["C", 0.8365, 0.0047, 0.5959], ["C", 0.6579, 0.1613, 0.594], ["C", 0.8388, 0.4979, 0.5927], ["C", 0.9968, 0.8287, 0.5931], ["C", 0.998, 0.3344, 0.5925], ["Si", 0.1664, 0.6666, 0.5514], ["Si", 0.3329, 0.9984, 0.5524], ["Si", 0.1668, 0.1666, 0.5513], ["Si", 0.3314, 0.4986, 0.5514], ["Si", 0.5017, 0.8346, 0.5517], ["Si", 0.4998, 0.3323, 0.5512], ["Si", 0.6668, 0.6668, 0.5508], ["Si", 0.8339, 0.0018, 0.5527], ["Si", 0.6646, 0.1652, 0.552], ["Si", 0.8356, 0.4994, 0.5515], ["Si", 0.9997, 0.8324, 0.5516], ["Si", 0.9991, 0.3336, 0.5515], ["C", 0.1667, 0.5, 0.5376], ["C", 0.3333, 0.8333, 0.5376], ["C", 0.1667, 1.0, 0.5376], ["C", 0.3333, 0.3333, 0.5376], ["C", 0.5, 0.6667, 0.5376], ["C", 0.5, 0.1667, 0.5376], ["C", 0.6667, 0.5, 0.5376], ["C", 0.8333, 0.8333, 0.5376], ["C", 0.6667, 1.0, 0.5376], ["C", 0.8333, 0.3333, 0.5376], ["C", 0.0, 0.6667, 0.5376], ["C", 0.0, 0.1667, 0.5376], ["Si", 0.1667, 0.5, 0.4956], ["Si", 0.3333, 0.8333, 0.4956], ["Si", 0.1667, 1.0, 0.4956], ["Si", 0.3333, 0.3333, 0.4956], ["Si", 0.5, 0.6667, 0.4956], ["Si", 0.5, 0.1667, 0.4956], ["Si", 0.6667, 0.5, 0.4956], ["Si", 0.8333, 0.8333, 0.4956], ["Si", 0.6667, 1.0, 0.4956], ["Si", 0.8333, 0.3333, 0.4956], ["Si", 0.0, 0.6667, 0.4956], ["Si", 0.0, 0.1667, 0.4956], ["C", 0.1667, 0.6667, 0.4817], ["C", 0.3333, 0.0, 0.4817], ["C", 0.1667, 0.1667, 0.4817], ["C", 0.3333, 0.5, 0.4817], ["C", 0.5, 0.8333, 0.4817], ["C", 0.5, 0.3333, 0.4817], ["C", 0.6667, 0.6667, 0.4817], ["C", 0.8333, 0.0, 0.4817], ["C", 0.6667, 0.1667, 0.4817], ["C", 0.8333, 0.5, 0.4817], ["C", 0.0, 0.8333, 0.4817], ["C", 0.0, 0.3333, 0.4817], ["Si", 0.1667, 0.6667, 0.4398], ["Si", 0.3333, 0.0, 0.4398], ["Si", 0.1667, 0.1667, 0.4398], ["Si", 0.3333, 0.5, 0.4398], ["Si", 0.5, 0.8333, 0.4398], ["Si", 0.5, 0.3333, 0.4398], ["Si", 0.6667, 0.6667, 0.4398], ["Si", 0.8333, 0.0, 0.4398], ["Si", 0.6667, 0.1667, 0.4398], ["Si", 0.8333, 0.5, 0.4398], ["Si", 0.0, 0.8333, 0.4398], ["Si", 0.0, 0.3333, 0.4398], ["C", 1.0, 0.5, 0.426], ["C", 0.1667, 0.8333, 0.426], ["C", 0.0, 0.0, 0.426], ["C", 0.1667, 0.3333, 0.426], ["C", 0.3333, 0.6667, 0.426], ["C", 0.3333, 0.1667, 0.426], ["C", 0.5, 0.5, 0.426], ["C", 0.6667, 0.8333, 0.426], ["C", 0.5, 1.0, 0.426], ["C", 0.6667, 0.3333, 0.426], ["C", 0.8333, 0.6667, 0.426], ["C", 0.8333, 0.1667, 0.426], ["Si", 1.0, 0.5, 0.3841], ["Si", 0.1667, 0.8333, 0.3841], ["Si", 0.0, 0.0, 0.3841], ["Si", 0.1667, 0.3333, 0.3841], ["Si", 0.3333, 0.6667, 0.3841], ["Si", 0.3333, 0.1667, 0.3841], ["Si", 0.5, 0.5, 0.3841], ["Si", 0.6667, 0.8333, 0.3841], ["Si", 0.5, 1.0, 0.3841], ["Si", 0.6667, 0.3333, 0.3841], ["Si", 0.8333, 0.6667, 0.3841], ["Si", 0.8333, 0.1667, 0.3841], ["C", 0.1667, 0.6667, 0.3701], ["C", 0.3333, 0.0, 0.3701], ["C", 0.1667, 0.1667, 0.3701], ["C", 0.3333, 0.5, 0.3701], ["C", 0.5, 0.8333, 0.3701], ["C", 0.5, 0.3333, 0.3701], ["C", 0.6667, 0.6667, 0.3701], ["C", 0.8333, 0.0, 0.3701], ["C", 0.6667, 0.1667, 0.3701], ["C", 0.8333, 0.5, 0.3701], ["C", 0.0, 0.8333, 0.3701], ["C", 0.0, 0.3333, 0.3701], ["H", 0.1667, 0.6667, 0.3464], ["H", 0.3333, 0.0, 0.3464], ["H", 0.1667, 0.1667, 0.3464], ["H", 0.3333, 0.5, 0.3464], ["H", 0.5, 0.8333, 0.3464], ["H", 0.5, 0.3333, 0.3464], ["H", 0.6667, 0.6667, 0.3464], ["H", 0.8333, 0.0, 0.3464], ["H", 0.6667, 0.1667, 0.3464], ["H", 0.8333, 0.5, 0.3464], ["H", 0.0, 0.8333, 0.3464], ["H", 0.0, 0.3333, 0.3464], ["Si", 0.0009, 0.5029, 0.0002], ["Si", 0.1658, 0.8334, 0.0024], ["Si", 0.0024, 0.9987, 0.9996], ["Si", 0.1636, 0.3351, 0.9981], ["Si", 0.3322, 0.6695, 0.0012], ["Si", 0.3287, 0.1752, 0.9965], ["Si", 0.5131, 0.5046, 0.9987], ["Si", 0.6638, 0.8325, 0.0011], ["Si", 0.5063, 0.9969, 0.9986], ["Si", 0.6605, 0.328, 0.0007], ["Si", 0.8337, 0.6705, 0.0006], ["Si", 0.834, 0.1717, 0.0009], ["C", 0.1658, 0.6679, 0.0155], ["C", 0.3358, 0.0042, 0.0102], ["C", 0.1635, 0.1684, 0.0128], ["C", 0.3368, 0.5012, 0.0111], ["C", 0.4983, 0.8321, 0.015], ["C", 0.4967, 0.3326, 0.0142], ["C", 0.6693, 0.6708, 0.0149], ["C", 0.8349, 0.0015, 0.0124], ["C", 0.6656, 0.1653, 0.0152], ["C", 0.8313, 0.4996, 0.0127], ["C", 0.0013, 0.8342, 0.0151], ["C", 0.0014, 0.3372, 0.0139], ["Si", 0.1662, 0.6667, 0.0566], ["Si", 0.3346, 0.0017, 0.0546], ["Si", 0.1663, 0.1672, 0.0551], ["Si", 0.3343, 0.4998, 0.0547], ["Si", 0.4996, 0.8333, 0.0562], ["Si", 0.4987, 0.3327, 0.0555], ["Si", 0.6667, 0.6669, 0.0561], ["Si", 0.834, 0.0004, 0.0553], ["Si", 0.666, 0.1661, 0.0561], ["Si", 0.8328, 0.4995, 0.0553], ["Si", 0.9999, 0.8333, 0.0564], ["Si", 0.0003, 0.3341, 0.0557], ["C", 0.1667, 0.5, 0.0696], ["C", 0.3333, 0.8333, 0.0696], ["C", 0.1667, 1.0, 0.0696], ["C", 0.3333, 0.3333, 0.0696], ["C", 0.5, 0.6667, 0.0696], ["C", 0.5, 0.1667, 0.0696], ["C", 0.6667, 0.5, 0.0696], ["C", 0.8333, 0.8333, 0.0696], ["C", 0.6667, 1.0, 0.0696], ["C", 0.8333, 0.3333, 0.0696], ["C", 0.0, 0.6667, 0.0696], ["C", 0.0, 0.1667, 0.0696], ["Si", 0.1667, 0.5, 0.1116], ["Si", 0.3333, 0.8333, 0.1116], ["Si", 0.1667, 1.0, 0.1116], ["Si", 0.3333, 0.3333, 0.1116], ["Si", 0.5, 0.6667, 0.1116], ["Si", 0.5, 0.1667, 0.1116], ["Si", 0.6667, 0.5, 0.1116], ["Si", 0.8333, 0.8333, 0.1116], ["Si", 0.6667, 1.0, 0.1116], ["Si", 0.8333, 0.3333, 0.1116], ["Si", 0.0, 0.6667, 0.1116], ["Si", 0.0, 0.1667, 0.1116], ["C", 0.1667, 0.6667, 0.1256], ["C", 0.3333, 0.0, 0.1256], ["C", 0.1667, 0.1667, 0.1256], ["C", 0.3333, 0.5, 0.1256], ["C", 0.5, 0.8333, 0.1256], ["C", 0.5, 0.3333, 0.1256], ["C", 0.6667, 0.6667, 0.1256], ["C", 0.8333, 0.0, 0.1256], ["C", 0.6667, 0.1667, 0.1256], ["C", 0.8333, 0.5, 0.1256], ["C", 0.0, 0.8333, 0.1256], ["C", 0.0, 0.3333, 0.1256], ["Si", 0.1667, 0.6667, 0.1674], ["Si", 0.3333, 0.0, 0.1674], ["Si", 0.1667, 0.1667, 0.1674], ["Si", 0.3333, 0.5, 0.1674], ["Si", 0.5, 0.8333, 0.1674], ["Si", 0.5, 0.3333, 0.1674], ["Si", 0.6667, 0.6667, 0.1674], ["Si", 0.8333, 0.0, 0.1674], ["Si", 0.6667, 0.1667, 0.1674], ["Si", 0.8333, 0.5, 0.1674], ["Si", 0.0, 0.8333, 0.1674], ["Si", 0.0, 0.3333, 0.1674], ["C", 1.0, 0.5, 0.1812], ["C", 0.1667, 0.8333, 0.1812], ["C", 0.0, 0.0, 0.1812], ["C", 0.1667, 0.3333, 0.1812], ["C", 0.3333, 0.6667, 0.1812], ["C", 0.3333, 0.1667, 0.1812], ["C", 0.5, 0.5, 0.1812], ["C", 0.6667, 0.8333, 0.1812], ["C", 0.5, 1.0, 0.1812], ["C", 0.6667, 0.3333, 0.1812], ["C", 0.8333, 0.6667, 0.1812], ["C", 0.8333, 0.1667, 0.1812], ["Si", 1.0, 0.5, 0.2232], ["Si", 0.1667, 0.8333, 0.2232], ["Si", 0.0, 0.0, 0.2232], ["Si", 0.1667, 0.3333, 0.2232], ["Si", 0.3333, 0.6667, 0.2232], ["Si", 0.3333, 0.1667, 0.2232], ["Si", 0.5, 0.5, 0.2232], ["Si", 0.6667, 0.8333, 0.2232], ["Si", 0.5, 1.0, 0.2232], ["Si", 0.6667, 0.3333, 0.2232], ["Si", 0.8333, 0.6667, 0.2232], ["Si", 0.8333, 0.1667, 0.2232], ["C", 0.1667, 0.6667, 0.2371], ["C", 0.3333, 0.0, 0.2371], ["C", 0.1667, 0.1667, 0.2371], ["C", 0.3333, 0.5, 0.2371], ["C", 0.5, 0.8333, 0.2371], ["C", 0.5, 0.3333, 0.2371], ["C", 0.6667, 0.6667, 0.2371], ["C", 0.8333, 0.0, 0.2371], ["C", 0.6667, 0.1667, 0.2371], ["C", 0.8333, 0.5, 0.2371], ["C", 0.0, 0.8333, 0.2371], ["C", 0.0, 0.3333, 0.2371], ["H", 0.1667, 0.6667, 0.2608], ["H", 0.3333, 0.0, 0.2608], ["H", 0.1667, 0.1667, 0.2608], ["H", 0.3333, 0.5, 0.2608], ["H", 0.5, 0.8333, 0.2608], ["H", 0.5, 0.3333, 0.2608], ["H", 0.6667, 0.6667, 0.2608], ["H", 0.8333, 0.0, 0.2608], ["H", 0.6667, 0.1667, 0.2608], ["H", 0.8333, 0.5, 0.2608], ["H", 0.0, 0.8333, 0.2608], ["H", 0.0, 0.3333, 0.2608], ["Si", 0.6218, 0.6893, 0.6744], ["Si", 0.0774, 0.3933, 0.6671], ["O", 0.3229, 0.998, 0.8969], ["O", 0.4604, 0.6593, 0.685], ["N", 0.1238, 0.5678, 0.8263], ["O", 0.0492, 0.5268, 0.7349], ["B", 0.1571, 0.5205, 0.7481], ["B", 0.8371, 0.8484, 0.8118], ["O", 0.9008, 0.226, 0.7688], ["B", 0.2477, 0.9205, 0.77], ["N", 0.8995, 0.3022, 0.8223], ["N", 0.4391, 0.3052, 0.9126], ["N", 0.2655, 0.7675, 0.6903], ["N", 0.5583, 0.1644, 0.7317], ["O", 0.1432, 0.3362, 0.9625], ["O", 0.3345, 0.6647, 0.8749], ["O", 0.219, 0.5077, 0.685], ["N", 0.3634, 0.3995, 0.7002], ["O", 0.0752, 0.004, 0.8691], ["N", 0.6475, 0.0393, 0.8004], ["N", 0.7382, 0.239, 0.6906], ["O", 0.8275, 0.9096, 0.9032], ["O", 0.5023, 0.9667, 0.8733], ["B", 0.7401, 0.2741, 0.6604], ["Si", 0.6727, 0.1659, 0.9498], ["O", 0.8125, 0.63, 0.6418], ["B", 0.2976, 0.2317, 0.9272], ["N", 0.17, 0.4296, 0.7701], ["Si", 0.7609, 0.5507, 0.8846], ["Si", 0.1061, 0.6783, 0.6684], ["O", 0.5994, 0.8777, 0.9179], ["Si", 0.9375, 0.8692, 0.8854], ["N", 0.3086, 0.6291, 0.7438], ["O", 0.3078, 0.2655, 0.8601], ["O", 0.8769, 0.5634, 0.7896], ["O", 0.5069, 0.1915, 0.8676], ["N", 0.0976, 0.2806, 0.6442], ["B", 0.3197, 0.5437, 0.7686], ["N", 0.1662, 0.2163, 0.9124], ["N", 0.5476, 0.9918, 0.9609], ["Si", 0.9994, 0.8307, 0.9473], ["B", 0.0133, 0.443, 0.8221], ["N", 0.7713, 0.4276, 0.7324], ["B", 0.9925, 0.1025, 0.8247], ["O", 0.6314, 0.519, 0.7687], ["N", 0.6334, 0.2928, 0.963], ["O", 0.1409, 0.8016, 0.6433], ["B", 0.7807, 0.9143, 0.6711], ["O", 0.818, 0.1958, 0.8705], ["B", 0.4922, 0.4059, 0.6901], ["N", 0.151, 0.145, 0.6838], ["O", 0.4918, 0.9623, 0.6472], ["B", 0.4883, 0.0122, 0.7336], ["N", 0.6919, 0.7194, 0.8136], ["Si", 0.1229, 0.3397, 0.9267], ["N", 0.3357, 0.2171, 0.9592], ["B", 0.2593, 0.6197, 0.9004], ["N", 0.8425, 0.6937, 0.9624], ["Si", 0.4136, 0.8128, 0.6684], ["N", 0.8744, 0.0633, 0.6719], ["B", 0.7048, 0.5015, 0.6543], ["N", 0.5189, 0.8986, 0.7162], ["Si", 0.2174, 0.7457, 0.8245], ["N", 0.6149, 0.7866, 0.8689], ["Si", 0.6062, 0.6502, 0.7804], ["Si", 0.9918, 0.7298, 0.7808], ["O", 0.3488, 0.6924, 0.6415], ["O", 0.0281, 0.5297, 0.9638], ["O", 0.973, 0.7183, 0.7444], ["N", 0.8424, 0.459, 0.889], ["B", 0.2156, 0.1201, 0.7465], ["O", 0.2456, 0.5025, 0.9157], ["Si", 0.4696, 0.8104, 0.861], ["B", 0.5279, 0.9354, 0.8105], ["O", 0.8236, 0.1896, 0.9652], ["N", 0.0475, 0.0129, 0.6435], ["O", 0.6509, 0.7814, 0.7557], ["Si", 0.6734, 0.883, 0.7266], ["Si", 0.1454, 0.1794, 0.8739], ["O", 0.7888, 0.0558, 0.7274], ["B", 0.2361, 0.2336, 0.7094], ["N", 0.1979, 0.7026, 0.913], ["O", 0.5326, 0.3079, 0.6974], ["Si", 0.4668, 0.3203, 0.8744], ["N", 0.0357, 0.2065, 0.85], ["B", 0.6898, 0.2848, 0.7169], ["O", 0.9693, 0.6325, 0.6906], ["B", 0.683, 0.8574, 0.897], ["Si", 0.1682, 0.6699, 0.9494], ["Si", 0.7359, 0.4479, 0.7695], ["O", 0.3233, 0.153, 0.6442], ["N", 0.1925, 0.0189, 0.77], ["N", 0.3501, 0.9188, 0.7483], ["Si", 0.8443, 0.1589, 0.698], ["O", 0.7081, 0.5857, 0.9173], ["Si", 0.9367, 0.5761, 0.7244], ["B", 0.1886, 0.0948, 0.6586], ["N", 0.5704, 0.5076, 0.9624], ["B", 0.5931, 0.893, 0.9477], ["N", 0.9519, 0.8582, 0.7937], ["O", 0.8098, 0.223, 0.6414], ["O", 0.9732, 0.3209, 0.9155], ["B", 0.9174, 0.2344, 0.8493], ["N", 0.5998, 0.521, 0.6706], ["O", 0.6881, 0.1869, 0.9153], ["O", 0.1812, 0.8053, 0.8567], ["B", 0.3425, 0.5141, 0.6914], ["O", 0.1389, 0.807, 0.9636], ["N", 0.5976, 0.4898, 0.8633], ["Si", 0.8321, 0.3056, 0.8969], ["O", 0.8707, 0.9674, 0.8293], ["N", 0.4114, 0.8193, 0.8248], ["N", 0.0361, 0.832, 0.9111], ["B", 0.4566, 0.2024, 0.7191], ["B", 0.031, 0.1228, 0.6626], ["N", 0.1394, 0.1964, 0.7398], ["O", 0.314, 0.6908, 0.9654], ["O", 0.6923, 0.2969, 0.7855], ["B", 0.0703, 0.0026, 0.7873], ["Si", 0.5123, 0.3373, 0.9472], ["N", 0.6856, 0.8173, 0.6466], ["O", 0.0227, 0.9781, 0.9636], ["Si", 0.3385, 0.7804, 0.7264], ["N", 0.8346, 0.717, 0.8658], ["N", 0.315, 0.1601, 0.7232], ["N", 0.0637, 0.1304, 0.7966], ["Si", 0.7794, 0.2102, 0.7933], ["N", 0.1712, 0.7961, 0.7913], ["O", 0.4326, 0.5688, 0.7857], ["O", 0.9967, 0.3084, 0.6975], ["B", 0.4469, 0.0551, 0.8792], ["Si", 0.0664, 0.2445, 0.7682], ["O", 0.6431, 0.821, 0.9651], ["N", 0.6881, 0.3614, 0.6457], ["Si", 0.1843, 0.8344, 0.8924], ["B", 0.7079, 0.6022, 0.9467], ["N", 0.7331, 0.8207, 0.6979], ["Si", 0.6658, 0.6705, 0.8511], ["N", 0.0441, 0.5159, 0.6476]]}, "definitions": "The barrier for holes is the channel's valence edge less the insulator's, and that for electrons is the insulator's conduction edge less the channel's. By our own rule, the glass's valence edge passes over one filled level for every 20 anions, which in oxides usually puts it 0.2 to 0.7 eV under the highest, and with nitrogen can put it further. Its conduction edge passes over up to as many empty levels that are spread over fewer than ten atoms.", "run_times": ["r²SCAN and HSE06 on the channel's crystal (8 atoms): 8 s on 16 vCPUs (Intel Xeon).", "melt, quench and vibrations of the glass with PET-MAD, 6 runs (134 atoms): 2,692 to 3,942 s each on 4 vCPUs (AMD EPYC).", "r²SCAN relaxation of the glass in the DFT code, 6 runs (134 atoms): 124 to 502 s each on 16 vCPUs (AMD EPYC, Intel Xeon).", "levels of the glass in the DFT code, once with HSE06 and twice with dielectric-dependent PBE0, 6 runs (134 atoms): 276 to 557 s each on 16 vCPUs (AMD EPYC, Intel Xeon).", "melt and quench of the insulator on the channel with PET-MAD, 10 runs (307 atoms): 1,153 to 1,946 s each on 16 vCPUs (AMD EPYC, Intel Xeon).", "r²SCAN relaxation of the stack in the DFT code, 10 runs (403 atoms): 193 to 441 s each on 16 vCPUs (AMD EPYC, Intel Xeon)."]}